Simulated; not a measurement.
{"formula": "Al(HPO4)(H2PO4)·H2O", "space_group": "P2_1/c", "property": "spin–orbit splittings at the band edges", "method": {"name": "r²SCAN with spin–orbit coupling", "program": "dft", "known_error": "In our tests on 11 semiconductors with no atom heavier than tellurium, r²SCAN's split-off energies were typically 5% under the measured ones (in Carrier and Wei, arXiv:cond-mat/0403409), while its gaps are usually too narrow, and its spin splittings have had only one test against measurement (Sakano et al., arXiv:1205.3005)."}, "notes": ["The bands, and so the gap, were made self-consistent with spin–orbit coupling, with no atom moved.", "The crystal has an inversion, which with time reversal keeps every level twofold, so no band's spins are split.", "Coordinates of k are in the reciprocal axes of the conventional cell.", "The remaining notes are on the crystal's structure and ground state.", "The gap in r²SCAN+rVV10 is typically 20 to 30% too narrow, by our tests."], "structure": {"cell": {"a": 7.753, "b": 9.117, "c": 9.281, "beta": 111.02}, "sites": [["Al", "4e", 0.1299, 0.2167, 0.435], ["H", "4e", 0.1187, 0.0902, 0.1365], ["H", "4e", 0.2326, 0.6144, 0.2389], ["H", "4e", 0.2585, 0.0371, 0.0632], ["H", "4e", 0.373, 0.7023, 0.5787], ["H", "4e", 0.442, 0.6445, 0.9283], ["P", "4e", 0.1331, 0.6193, 0.8667], ["P", "4e", 0.3785, 0.1023, 0.7668], ["O", "4e", 0.0306, 0.6518, 0.9732], ["O", "4e", 0.0818, 0.7184, 0.7265], ["O", "4e", 0.117, 0.0422, 0.3203], ["O", "4e", 0.1537, 0.103, 0.0454], ["O", "4e", 0.2844, 0.2016, 0.8439], ["O", "4e", 0.3498, 0.5641, 0.2932], ["O", "4e", 0.3425, 0.6564, 0.9702], ["O", "4e", 0.3395, 0.1378, 0.5982], ["O", "4e", 0.4065, 0.6134, 0.6463]], "relaxed_in": "r²SCAN+rVV10", "starting_structure": "a calculated one from the Materials Project"}, "values": {"r²SCAN_gap_without_the_coupling_eV": 6.51, "r²SCAN_gap_with_the_coupling_eV": 6.51, "valence_top_at": "near k = (0, 0.25, 0)", "conduction_bottom_at": "Γ", "valence_spin_splitting_meV": 0, "valence_spin_splitting_coefficient_α_eV_Å": 0, "conduction_spin_splitting_meV": 0, "conduction_spin_splitting_coefficient_α_eV_Å": 0}, "ground_state": {"method": "r²SCAN+rVV10", "program": "dft", "energy_above_hull_meV_per_atom": 0, "magnetic_order": "none"}, "notes_on_the_results": {"notes": ["Without the coupling, neither edge is a threefold level that lies clear of the other bands, so no split-off energy is given."]}, "run_times": {"this_property": ["r²SCAN single point, 2 runs (68 atoms): 10 s (20 k-points) and 21 s (72 k-points) on 16 vCPUs (AMD EPYC).", "r²SCAN single point with band energies, 2 runs (68 atoms, 20 k-points): 17 s (bands at 15 k-points) and 28 s (bands at 54 k-points) on 16 vCPUs (AMD EPYC).", "r²SCAN+SOC single point with band energies (68 atoms, 20 k-points, with a search for the band edges over many further k-points): 43 s on 16 vCPUs (AMD EPYC).", "Together these used 32 vCPU-minutes."]}}